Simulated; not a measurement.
{"formula": "Pd2PtZn8", "space_group": "C2/m", "property": "orbital make-up of the electronic states", "method": {"name": "r²SCAN, with Löwdin's projections of the states", "program": "our DFT code", "known_error": "In our tests on 61 crystals, our DFT code and VASP agreed within 0.05 eV on a centre and 1 point on a share nine times in ten, but another choice of orbitals often changes a share by 10 to 60% of itself, and typically moves a centre by 0.1 eV, or by 0.3 for an early metal's d and 0.7 for a metal's p."}, "notes": ["Our DFT code projects the states on free atoms' orbitals, made orthogonal by Löwdin's method, and our own script averages over energy, so counts and shares are approximate.", "A shell's centre is the mean energy of the middle 80% of its filled states, over all its element's atoms, and its marks are the means around their 10% and 90% points. Its count includes its share of the bonds, so a formally empty shell has one too.", "In our tests against measurement (in arXiv:1505.05245 and arXiv:2007.11150), r²SCAN put the d states of Zn and Cd 1.6 to 3.2 eV too high.", "Energies are from the Fermi level, and states are counted down to −12 eV, or −17 for Zn 3d. A shell may have gaps between its marks, so its centre is a mean and needn't be a level. Weight in a distant band can pull a mark far out, and the centre too.", "Densities of states are of both spins, and are converged to about 5%, except beside narrow peaks and in dips. Those at the Fermi level are averaged over about 0.1 eV, so beside a steep edge they take in its tail.", "These states are calculated without spin–orbit coupling, which would split Pt 5d."], "caution": "Some of these results are doubtful; see the notes after them.", "values": {"filled_shells": {"Pd 4d": {"electrons_per_atom": 9.6, "centre_eV": -3.43, "lower_mark_eV": -5.6, "upper_mark_eV": -2.1}, "Pt 5d": {"electrons_per_atom": 9.4, "centre_eV": -3.63, "lower_mark_eV": -6.3, "upper_mark_eV": -2.0}, "Zn 3d": {"electrons_per_atom": 10.0, "centre_eV": -7.75, "lower_mark_eV": -8.4, "upper_mark_eV": -7.1}}, "states_at_the_fermi_level_per_eV_per_atom": 0.26, "mean_states_per_eV_per_atom_in_ranges_from_the_fermi_level": {"−1.5 to 0 eV": 0.29, "−0.3 to 0 eV": 0.28, "0 to 0.3 eV": 0.26, "0 to 1.5 eV": 0.23}, "shares_at_the_fermi_level_percent": {"Pd 4d": 11, "Pt 5d": 8, "Zn 3d": 2, "the rest": 79}, "states_at_the_fermi_level_per_eV_per_atom_of_its_element": {"Pd 4d": 0.16, "Pt 5d": 0.22, "Zn 3d": 0.006}}, "structure": {"cell": {"a": 14.518, "b": 4.398, "c": 4.864, "beta": 94.88}, "sites": [["Pd", "4i", 0.3531, 0, 0.2014], ["Pt", "2a", 0, 0, 0], ["Zn", "4i", 0.0869, 0, 0.5466], ["Zn", "4i", 0.176, 0, 0.0879], ["Zn", "4i", 0.268, 0, 0.6505], ["Zn", "4i", 0.4535, 0, 0.7376]], "relaxed_in": "r²SCAN", "starting_structure": "a calculated one from the Alexandria database"}, "ground_state": {"method": "r²SCAN", "program": "our DFT code", "energy_above_hull_meV_per_atom": 57, "magnetic_order": "none"}, "notes_on_the_results": {"notes": ["Within 1.5 eV of the Fermi level the density of states, per eV and atom and averaged over about 0.1 eV, is highest (0.32) at −0.45 eV. Within 1.5 eV of the Fermi level it is lowest (0.20) at +0.70 eV.", "The rest of the states lies in shells that aren't named, such as most elements' outer s, or in no orbital, as between the atoms. At the Fermi level it is so large that the named shells are a poor description. Most metals' empty p shells aren't projected on, so their neighbours' counts and shares take in part of that weight."]}, "run_times": {"this_property": ["Our DFT code, r²SCAN single point with density of states (11 atoms, 648 k-points, 3,584-point k-mesh for the density of states): 64 s on 16 vCPUs (AMD EPYC)."]}}